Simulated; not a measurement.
{"formula": "SiC", "crystal": "3C-SiC", "space_group": "F-43m", "property": "how much a point defect lowers the lattice thermal conductivity", "of": {"defect": "Zn on C's site", "site": "4c (0.25, 0.25, 0.25)", "charge": 1, "unpaired_electrons": 3, "guest's_distance_from_that_site_in_r²SCAN_Å": 0.0, "masses_amu": {"Zn": 65.4, "C": 12.0}, "1e20_per_cm3_as_percent_of_the_atoms": 0.1}, "series": ["Defects on C's site in 3C-SiC, at a charge of +1, as scatterers of heat", "Zn on C's site in 3C-SiC, at each charge, as a scatterer of heat", "Zn on C's site in different crystals, at a charge of +1, as a scatterer of heat"], "method": {"programs": "VASP 6.6.1 for the forces, phono3py 4.13 for three-phonon scattering and the Boltzmann equation, FourPhonon 1.3 for four-phonon scattering, and our own scripts for the sum over the three lowest branches, isotope scattering (by Tamura's formula), relaxations, force constants and T-matrix", "steps": ["The defect's spin and starting structure were taken from a separate search of ours in VASP, among several structures. By that search's energies in r²SCAN, set against HSE06's band edges, this is its stable charge for Fermi levels from 1.01 to 1.88 eV above the valence-band top, in a gap of 2.23 eV.", "It was relaxed in r²SCAN in supercells of 64 and 216 sites, and from r²SCAN's structure in HSE06 and in PBEsol in 64, each at that method's own lattice constants, in a uniform background charge, with its spin held. Since one k-point can distort a defect in the small supercell, r²SCAN relaxed it there with 4 symmetric ones, and the force that one alone then leaves was taken out of the other two methods' relaxations. Its distances and stretching constants are given for the large supercell in r²SCAN, and for the small one in the other two. ", "In each of those, force constants were calculated for the guest and its first neighbours, and for any far-moved or spin-bearing atoms and their neighbours, by moves of ±0.02 Å, with symmetry used for equivalent atoms. In r²SCAN's small supercell that was done for the nearest 17 atoms, out to about the second neighbours, and every method takes the outer ones' part from there. HSE06 and PBEsol take the change from the small supercell to the large one from r²SCAN. Further out, to about 8 Å, the change in the force constants comes from the defect's strain and the pure crystal's third-order constants.", "Each phonon's rate of scattering is the T-matrix's, which holds to all orders for one defect in an endless crystal (after Mingo and others, 2010). It's averaged over the defect's orientations, multiplied by the concentration, and added to the phonon's other rates. A rate that is given for a frequency is a weighted mean over the phonons within about 12% of it, each scaled to it as the fourth power (or within about 20% and as the square, for the pure crystal's). So near a sharp resonance it can be far from the rate at that very frequency. Mass and bonds interfere, so their separate parts don't add up to the whole. A resonance here is a frequency at which one scattering channel's phase shift rises through an odd multiple of π/2, where that channel scatters as strongly as it can. It may be sharp or very broad, and is counted only if the shift goes on by at least 0.1π before it falls back. The shifts are found with the crystal's spectrum smoothed over about 0.2% of its highest frequency, so a resonance that needs a sharper feature of that spectrum, such as a flat band's edge, isn't counted. In 200 tests on coarser grids of frequencies and wavevectors, 96% gave the same result within 3%. In the others the lowest resonance moved by up to 60%, or was found on only one grid.", "The pure crystal was relaxed in each method, at 0 K and with no thermal expansion. HSE06's was relaxed in r²SCAN with the hybrid's change in the forces and stress added, as found in a supercell of 64 atoms.", "Its harmonic force constants come from moving each atom by ±0.02 Å, in r²SCAN in a supercell of 216 atoms. HSE06's and PBEsol's are those, plus the method's own difference from r²SCAN in 64 atoms. Each supercell has one k-point, away from Γ, and a cutoff of 420 eV. The dipoles' long-range part has VASP's Born charges in PBEsol, and the electronic permittivity in r²SCAN from our DFT code. It's multiplied by 1.02 in HSE06 and 0.92 in PBEsol, as fitted to their distant force constants.", "Its third- and fourth-order constants were fitted to the forces in small, randomly shaken supercells, in r²SCAN and in PBEsol. HSE06 has no fit of its own. It takes r²SCAN's, with the third order multiplied by 1.02, the ratio of the two methods' cubic forces in one shaken supercell.", "The conductivity is the lattice's alone, with three-phonon, four-phonon and natural isotope scattering, and is a mean over directions unless one is named. Relaxation times were summed over a mesh of 29,791 wavevectors, except in the three lowest branches, which our own script summed over 6,000 distinct ones that crowd towards Γ. There the three- and four-phonon rates are interpolated, with the three-phonon ones near Γ calculated on meshes two and four times as fine. For longer waves than were calculated, both are taken to fall as the square of the frequency. What the full solution of the Boltzmann equation adds to the relaxation times' result was taken from a mesh of 9,261 wavevectors, and the tunnelling between branches was added."], "known_error": "This method missed our pass mark against measurements at 300 K. For 11 impurities that give few free carriers, r²SCAN's added thermal resistivity is typically off by a factor of 1.6, either way, where the mark was 1.5. The worst three are off by 2.5 to 3, and the conductivity itself typically by 22%. Of 21 pairs of their samples that differ clearly, 15 are in the right order. A twelfth impurity gave no result. It's much worse for dopants that give free carriers. For five in Si, 3C-SiC and GaN, the measured added resistivity is typically four times r²SCAN's, and can be far more, probably because the carriers' own scattering is left out. So these values aren't those of a crystal with that many free carriers. The change in the force constants is cut off beyond the nearest atoms, in every method alike. Against r²SCAN's own forces for a frozen sound wave, on ten dopants, that put the bonds' part of the scattering off by about 10% in the middle of the acoustic band, and by a typical factor of 1.5 (2.7 at worst) at the lowest frequencies tested, either way. Against published calculations of 12 defects, r²SCAN's added resistivity is within 40% for nine. For three shallow dopants it's about two to four times smaller than theirs, which we haven't explained."}, "results": {"r²SCAN": {"mean_conductivity_at_300_K_without_free_carriers_W_per_m_K": {"pure": 477, "1e17 per cm³": 473, "1e18 per cm³": 450, "1e19 per cm³": 361, "1e20 per cm³": 190, "1e21 per cm³": 62.6}, "defects_per_cm3_that_lower_it_by": {"a tenth": 2.2e+18, "half": 5.3e+19}, "with_1e20_defects_per_cm3": {"fall_at_300_K_percent": 60, "added_thermal_resistivity_at_300_K_m_K_per_kW": 3.2, "conductivity_at_300_K_with_part_of_the_scattering_W_per_m_K": {"the change of mass alone": 228, "the change of the bonds alone": 247}, "other_conductivities_W_per_m_K": {"at 200 K": {"pure": 921, "with_defects": 265}, "at 400 K": {"pure": 317, "with_defects": 151}, "at 600 K": {"pure": 190, "with_defects": 109}, "with boundaries that limit free paths to 20 nm, at 300 K": {"pure": 37.9, "with_defects": 28.9}, "with boundaries that limit free paths to 100 nm, at 300 K": {"pure": 115, "with_defects": 61.5}, "with boundaries that limit free paths to 1000 nm, at 300 K": {"pure": 282, "with_defects": 99.9}}, "below_which_half_of_the_heat_is_carried_by_relaxation_times_at_300_K": {"frequency_THz": {"pure": 5.7}, "free_path_nm": {"pure": 470}}, "mean_scattering_rates_of_phonons_at_300_K_per_ns": {"2 THz": {"by_the_defects": 0.6, "by_their_mass_alone": 0.27, "by_their_bonds_alone": 0.17, "in_the_pure_crystal": 1.9}, "3 THz": {"by_the_defects": 7.6, "by_their_mass_alone": 1.7, "by_their_bonds_alone": 0.98, "in_the_pure_crystal": 9.2}, "4 THz": {"by_the_defects": 410, "by_their_mass_alone": 7.8, "by_their_bonds_alone": 4.2, "in_the_pure_crystal": 8.1}, "6 THz": {"by_the_defects": 59, "by_their_mass_alone": 120, "by_their_bonds_alone": 150, "in_the_pure_crystal": 25}, "8 THz": {"by_the_defects": 110, "by_their_mass_alone": 120, "by_their_bonds_alone": 140, "in_the_pure_crystal": 28}, "12 THz": {"by_the_defects": 120, "by_their_mass_alone": 54, "by_their_bonds_alone": 100, "in_the_pure_crystal": 100}}}, "lowest_resonance": {"frequency_THz": 4.2}, "the_guest's_neighbours": [{"to": "4 Si", "distance_Å": 2.2, "stretching_constant_eV_per_Å2": 11.0}], "C's_neighbours_in_the_pure_crystal": [{"to": "4 Si", "distance_Å": 1.89, "stretching_constant_eV_per_Å2": 10.0}], "principal_stiffnesses_against_moving_that_atom_alone_eV_per_Å2": {"Zn": [16.1, 16.1, 16.1], "C in the pure crystal": [25.4, 25.4, 25.4]}}, "HSE06": {"mean_conductivity_at_300_K_without_free_carriers_W_per_m_K": {"pure": 517, "1e17 per cm³": 512, "1e18 per cm³": 486, "1e19 per cm³": 386, "1e20 per cm³": 193, "1e21 per cm³": 61.2}, "defects_per_cm3_that_lower_it_by": {"a tenth": 2.1e+18, "half": 4.7e+19}, "with_1e20_defects_per_cm3": {"fall_at_300_K_percent": 63, "added_thermal_resistivity_at_300_K_m_K_per_kW": 3.2, "conductivity_at_300_K_with_part_of_the_scattering_W_per_m_K": {"the change of mass alone": 239, "the change of the bonds alone": 246}, "other_conductivities_W_per_m_K": {"at 200 K": {"pure": 986, "with_defects": 263}, "at 400 K": {"pure": 344, "with_defects": 156}, "at 600 K": {"pure": 207, "with_defects": 114}, "with boundaries that limit free paths to 20 nm, at 300 K": {"pure": 39.1, "with_defects": 29.5}, "with boundaries that limit free paths to 100 nm, at 300 K": {"pure": 121, "with_defects": 63.2}, "with boundaries that limit free paths to 1000 nm, at 300 K": {"pure": 305, "with_defects": 103}}, "below_which_half_of_the_heat_is_carried_by_relaxation_times_at_300_K": {"frequency_THz": {"pure": 5.8}, "free_path_nm": {"pure": 510}}, "mean_scattering_rates_of_phonons_at_300_K_per_ns": {"2 THz": {"by_the_defects": 0.69, "by_their_mass_alone": 0.27, "by_their_bonds_alone": 0.2, "in_the_pure_crystal": 1.9}, "3 THz": {"by_the_defects": 11, "by_their_mass_alone": 1.7, "by_their_bonds_alone": 1.2, "in_the_pure_crystal": 8.5}, "4 THz": {"by_the_defects": 610, "by_their_mass_alone": 7.8, "by_their_bonds_alone": 5.6, "in_the_pure_crystal": 7.4}, "6 THz": {"by_the_defects": 53, "by_their_mass_alone": 120, "by_their_bonds_alone": 260, "in_the_pure_crystal": 22}, "8 THz": {"by_the_defects": 120, "by_their_mass_alone": 120, "by_their_bonds_alone": 140, "in_the_pure_crystal": 28}, "12 THz": {"by_the_defects": 130, "by_their_mass_alone": 53, "by_their_bonds_alone": 110, "in_the_pure_crystal": 91}}}, "lowest_resonance": {"frequency_THz": 4.0}, "the_guest's_neighbours": [{"to": "4 Si", "distance_Å": 2.2, "stretching_constant_eV_per_Å2": 11.3}], "C's_neighbours_in_the_pure_crystal": [{"to": "4 Si", "distance_Å": 1.88, "stretching_constant_eV_per_Å2": 10.5}], "principal_stiffnesses_against_moving_that_atom_alone_eV_per_Å2": {"Zn": [15.5, 15.5, 15.5], "C in the pure crystal": [26.1, 26.1, 26.1]}}, "PBEsol": {"mean_conductivity_at_300_K_without_free_carriers_W_per_m_K": {"pure": 463, "1e17 per cm³": 459, "1e18 per cm³": 435, "1e19 per cm³": 347, "1e20 per cm³": 174, "1e21 per cm³": 55.8}, "defects_per_cm3_that_lower_it_by": {"a tenth": 2.1e+18, "half": 4.7e+19}, "with_1e20_defects_per_cm3": {"fall_at_300_K_percent": 62, "added_thermal_resistivity_at_300_K_m_K_per_kW": 3.6, "conductivity_at_300_K_with_part_of_the_scattering_W_per_m_K": {"the change of mass alone": 217, "the change of the bonds alone": 219}, "other_conductivities_W_per_m_K": {"at 200 K": {"pure": 892, "with_defects": 241}, "at 400 K": {"pure": 306, "with_defects": 139}, "at 600 K": {"pure": 182, "with_defects": 101}, "with boundaries that limit free paths to 20 nm, at 300 K": {"pure": 37.5, "with_defects": 28.2}, "with boundaries that limit free paths to 100 nm, at 300 K": {"pure": 113, "with_defects": 59.8}, "with boundaries that limit free paths to 1000 nm, at 300 K": {"pure": 279, "with_defects": 96.4}}, "below_which_half_of_the_heat_is_carried_by_relaxation_times_at_300_K": {"frequency_THz": {"pure": 5.5}, "free_path_nm": {"pure": 510}}, "mean_scattering_rates_of_phonons_at_300_K_per_ns": {"2 THz": {"by_the_defects": 0.87, "by_their_mass_alone": 0.31, "by_their_bonds_alone": 0.25, "in_the_pure_crystal": 2.6}, "3 THz": {"by_the_defects": 18, "by_their_mass_alone": 2.1, "by_their_bonds_alone": 1.5, "in_the_pure_crystal": 8.7}, "4 THz": {"by_the_defects": 490, "by_their_mass_alone": 10, "by_their_bonds_alone": 7.5, "in_the_pure_crystal": 7.2}, "6 THz": {"by_the_defects": 56, "by_their_mass_alone": 150, "by_their_bonds_alone": 250, "in_the_pure_crystal": 25}, "8 THz": {"by_the_defects": 130, "by_their_mass_alone": 94, "by_their_bonds_alone": 140, "in_the_pure_crystal": 32}, "12 THz": {"by_the_defects": 140, "by_their_mass_alone": 59, "by_their_bonds_alone": 110, "in_the_pure_crystal": 100}}}, "lowest_resonance": {"frequency_THz": 3.8}, "the_guest's_neighbours": [{"to": "4 Si", "distance_Å": 2.2, "stretching_constant_eV_per_Å2": 10.7}], "C's_neighbours_in_the_pure_crystal": [{"to": "4 Si", "distance_Å": 1.89, "stretching_constant_eV_per_Å2": 10.1}], "principal_stiffnesses_against_moving_that_atom_alone_eV_per_Å2": {"Zn": [14.7, 14.7, 14.7], "C in the pure crystal": [24.3, 24.3, 24.3]}}}, "agreement": "At 300 K, 1e20 of these defects per cm³ lower the mean conductivity by 60% in r²SCAN, 63% in HSE06 and 62% in PBEsol. So the methods agree closely on the added resistivity, whose largest value is 1.13 times the smallest. Beside that of the C that it replaces, the guest's mean stiffness is 36% lower in r²SCAN, 41% lower in HSE06 and 39% lower in PBEsol. In every method the changes of mass and of the bonds scatter about equally. The lowest resonance is at 4.2 THz in r²SCAN, 4.0 THz in HSE06 and 3.8 THz in PBEsol.", "structure": {"host": {"cell_in_Å": {"r²SCAN": {"a": 4.354}, "HSE06": {"a": 4.344}, "PBEsol": {"a": 4.358}}, "sites_in_r²SCAN": [["Si", "4a", 0.0, 0.0, 0.0], ["C", "4c", 0.25, 0.25, 0.25]], "starting_structure": "a measured one from the Crystallography Open Database"}, "the_guest's_place_in_r²SCAN_as_fractions_of_the_cell": [0.25, 0.25, 0.25], "nearby_atoms_in_r²SCAN_in_Å_from_the_guest_with_x_along_a_and_y_in_the_plane_of_a_and_b": [["Zn", 0.0, 0.0, 0.0], ["Si", -1.27, -1.27, -1.27], ["Si", 1.27, -1.27, 1.27], ["Si", -1.27, 1.27, 1.27], ["Si", 1.27, 1.27, -1.27], ["C", 2.23, 2.23, 0.0], ["C", -2.22, -2.22, 0.0], ["C", -2.22, 0.01, -2.23], ["C", 0.0, 2.23, -2.23], ["C", 2.23, 0.01, 2.22], ["C", 0.0, -2.22, 2.22], ["C", 2.23, -2.23, -0.01], ["C", 0.01, -2.23, -2.23], ["C", 2.23, 0.0, -2.23], ["C", -2.22, 2.23, -0.01], ["C", -2.22, 0.0, 2.22], ["C", 0.01, 2.23, 2.22]]}, "notes": {"on all the methods": ["These values are for this defect alone, spread at random, with no clusters or precipitates. The higher concentrations may be far more than the crystal can dissolve.", "A charged defect comes with free carriers or with other defects that balance its charge, and their own scattering is left out, as is any heat that carriers conduct. For a shallow dopant, the free carriers can scatter more than the dopant does.", "The charge's pull on the ions is included only within the supercell. In 16 tests in r²SCAN, carrying it on to 11 Å by Coulomb's law typically raised the added resistivity by about 10% (from −4 to +21%), so it's probably a little low here, unless other charges screen that pull. The rates at the lowest frequencies typically rose by half, and at most nearly threefold, while some others fell. In 56 more tests it moved the lowest resonance by over 10% in about a tenth, and at most by a factor of two.", "Scattering by the defect's spin, or by its hopping between equivalent distortions, is left out.", "In r²SCAN the defect has less symmetry in the small supercell than in the large one. So where HSE06 and PBEsol split neighbours or stiffnesses that are alike in r²SCAN, that's probably their small supercell's doing.", "Spin–orbit coupling is left out.", "In r²SCAN, the added resistivity at 1e20 per cm³ changes by 5.7% without the finest mesh of wavevectors, by relaxation times, and by 0.25% if the second neighbours' own force constants come from the strain alone.", "In the small supercell, one k-point leaves a force of up to 0.12 eV/Å in r²SCAN on the structure that was relaxed with several. So the defect feels its periodic images strongly there, and the other methods' differences from r²SCAN are less sure.", "The pure crystal's own force constants and scattering rates were calculated once beforehand, in 93 core-hours, which the runs below leave out.", "VASP prints its BRMIX warning once in a charged cell's first, rough run, since that starts from neutral atoms' density. That one is harmless."]}, "run_times": ["r²SCAN relaxation in VASP, 2 runs (64 to 216 atoms): 441 to 3,235 s each on 32 vCPUs (AMD EPYC, Intel Xeon).", "r²SCAN relaxation in VASP (64 atoms): 231 s on 16 vCPUs (AMD EPYC).", "r²SCAN force constants in VASP (64 atoms): 1,110 s on 16 vCPUs (AMD EPYC).", "the change in the force constants, and the supercell's stability, 4 runs: 2 s each on 4 vCPUs (AMD EPYC, Intel Xeon).", "r²SCAN force constants in VASP, 2 runs (216 atoms): 1,723 to 1,866 s each on 32 vCPUs (AMD EPYC).", "the T-matrix, and the Boltzmann equation in phono3py, 3 runs: 283 to 428 s each on 16 vCPUs (AMD EPYC, Intel Xeon).", "the scattering's phase shifts, for any resonances, 3 runs: 79 to 87 s each on 16 vCPUs (Intel Xeon).", "HSE06 relaxation in VASP (64 atoms): 516 s on 16 vCPUs (AMD EPYC).", "HSE06 single point, with the orbitals' phases, in VASP (64 atoms): 188 s on 16 vCPUs (Intel Xeon).", "HSE06 force constants in VASP (64 atoms): 1,833 s on 16 vCPUs (Intel Xeon).", "PBEsol relaxation in VASP (64 atoms): 80 s on 16 vCPUs (AMD EPYC).", "PBEsol force constants in VASP (64 atoms): 455 s on 16 vCPUs (AMD EPYC)."]}